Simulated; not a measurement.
{"formula": "CaZn2(O2)(PO4)2", "space_group": "C2/c", "property": "electric field gradients and quadrupole couplings", "method": {"name": "r²SCAN", "program": "dft", "known_error": "In our tests on 74 crystals, none a known magnet or with a U, 83 quadrupole couplings lay typically 10% from the measured ones, but small ones can be far off, and in four salts with nearly degenerate d orbitals Fe's Mössbauer splittings were mostly 1.6 to 3 times too large."}, "notes": ["The gradients are for atoms at rest. Vzz is the tensor's principal value of largest size. A coupling is the size of eQVzz/h, for the isotope's tabulated quadrupole moment Q (Stone, IAEA, INDC(NDS)-0833, 2021). A site's number counts its element's sites in the structure's order.", "The gradients are those of the magnetic state, whose order, uneven filling of the orbitals or slight distortion can give a site a gradient or an asymmetry that the structure's symmetry forbids. Where it makes a site's atoms differ, the largest is given. An NQR line leaves out the hyperfine field of that order, which would split it.", "The remaining notes are on the crystal's structure and ground state.", "Where the moments lie on non-metals, the gap in r²SCAN can be far narrower than a hybrid functional's.", "r²SCAN can choose the wrong magnetic order, or give one to a crystal that really has none."], "caution": "Some of these results are doubtful; see the notes after them.", "structure": {"cell": {"a": 17.415, "b": 7.445, "c": 6.649, "beta": 109.12}, "sites": [["Ca", "4e", 0, 0.1209, 0.25], ["Zn", "8f", 0.2132, 0.4906, 0.4694], ["P", "8f", 0.1489, 0.1777, 0.6705], ["O", "8f", 0.0221, 0.4388, 0.0417], ["O", "8f", 0.0737, 0.0585, 0.6099], ["O", "8f", 0.1447, 0.2833, 0.4662], ["O", "8f", 0.1519, 0.2983, 0.857], ["O", "8f", 0.2275, 0.0576, 0.7322]], "relaxed_in": "r²SCAN", "starting_structure": "a calculated one from the Alexandria database"}, "values": {"sites": {"Ca": {"Vzz_1e21_V_per_m2": 3.1, "asymmetry": 0.81, "isotope": "43Ca", "quadrupole_coupling_size_MHz": 3.06, "highest_NQR_line_MHz": 0.61}, "Zn": {"Vzz_1e21_V_per_m2": -3.31, "asymmetry": 0.6, "Vzz_axis": "at 33° to its shortest bond (to O)", "isotope": "67Zn", "quadrupole_coupling_size_MHz": 9.77, "highest_NQR_line_MHz": 2.76}, "P": {"Vzz_1e21_V_per_m2": -2.11, "asymmetry": 0.93}, "O1": {"Vzz_1e21_V_per_m2": 14.7, "asymmetry": 0.06, "isotope": "17O", "quadrupole_coupling_size_MHz": 9.1, "highest_NQR_line_MHz": 2.73}, "O2": {"Vzz_1e21_V_per_m2": 7.89, "asymmetry": 0.14, "isotope": "17O", "quadrupole_coupling_size_MHz": 4.88, "highest_NQR_line_MHz": 1.46}, "O3": {"Vzz_1e21_V_per_m2": 8.39, "asymmetry": 0.66, "isotope": "17O", "quadrupole_coupling_size_MHz": 5.19, "highest_NQR_line_MHz": 1.45}, "O4": {"Vzz_1e21_V_per_m2": 9.42, "asymmetry": 0.31, "isotope": "17O", "quadrupole_coupling_size_MHz": 5.83, "highest_NQR_line_MHz": 1.72}, "O5": {"Vzz_1e21_V_per_m2": -9.26, "asymmetry": 0.9, "isotope": "17O", "quadrupole_coupling_size_MHz": 5.73, "highest_NQR_line_MHz": 1.54}}}, "ground_state": {"method": "r²SCAN", "program": "dft", "energy_above_hull_meV_per_atom": 36, "magnetic_order": "antiferromagnetic"}, "notes_on_the_results": {"notes": ["Where the asymmetry is near 1, Vzz's sign and axis say little."]}, "run_times": {"this_property": ["r²SCAN single point with electric field gradients (30 atoms, 84 k-points, spin-polarised): 52 s on 16 vCPUs (AMD EPYC)."]}}